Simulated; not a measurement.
{"material": "amorphous SiO₂/largely crystalline HfO₂ with an oxide layer of 50% Y and 50% Zr", "family": "dipole layers between amorphous silica and largely crystalline hafnia", "design": {"dopant": "Y", "codopant": "Zr", "share": 50}, "added_cations_1e14_per_cm2": {"Y": 3.63, "Zr": 3.63}, "method": "Learned potentials made this structure. NEP89 quenched the two films, and PET-MAD relaxed them, and then, with every mass set to 25 u, melted the middle of the stack at 5000 K, held it at 3200 K for 4.5 ps, cooled it to 1400 K in 9 ps and then to 100 K, and relaxed it. r²SCAN at 500 eV (PAW, Γ point, dipole correction) then relaxed it for up to 12 steps, towards 0.12 eV/Å. Atoms tagged 0 stayed where the potentials put them, and those tagged 2 moved as one body. The undoped stacks' and crystalline oxides' values were calculated beforehand in the DFT code, with the same PAW files. A threshold shift is the vacuum step of a blank, which is the same stack with a layer of HfO₂, less this stack's.", "check_against_measurements": "This method missed its check: for six elements, differences between mean shifts were 0.32 V off, where 0.25 was allowed and predicting no change gives 0.44. That supports a large change's direction, and not its size. The other quantities are unchecked. Measured with Y alone, in other stacks: −0.14 V for 0.1 nm of its oxide, and −0.22 V for 0.7 nm (Zheng et al., IEEE Transactions on Electron Devices, 2022). No measured shift was compared for Zr.", "limits": "There is no silicon channel, gate metal or fixed charge, and the layer was put at the interface by hand. The potentials have no explicit long-range electrostatics. PET-MAD's energies favour large dipoles more than r²SCAN's do, so it probably exaggerates differences between layers. The slab's free faces can set its gap. The melt's height is fixed by an assumed volume for each oxide, which the added thickness mostly repeats.", "note": "This is one small glass. Its step scatters from glass to glass by 0.6 to 1.2 V, depending on the layer, so only the mean of many is a prediction. A state's shares are as the DFT code divides it among the atoms, and another division would give other shares.", "zero_of_the_shifts": "The blank only adds HfO₂ to HfO₂, which should shift nothing, yet its vacuum step lies 0.26 ± 0.05 V from that of the stack with no layer, for an unknown cause. So the zero of these shifts is unsure by about that much, and those from the blank were mostly more negative than the measured ones.", "threshold_shift_of_all_cells_V": {"mean": -0.286, "standard_error": 0.068, "cells": 128, "mean_from_the_stack_with_no_layer": -0.021}, "r2SCAN": {"vacuum_step_hafnia_less_silica_eV": -0.645, "slab_gap_eV": 3.802, "highest_filled_state_shares": {"O": 0.95, "Si": 0.0, "Hf": 0.05, "Zr": 0.0, "Y": 0.0}, "lowest_empty_state_shares": {"O": 0.46, "Si": 0.03, "Hf": 0.05, "Zr": 0.41, "Y": 0.05}, "threshold_shift_V": -1.18, "largest_force_left_eV_per_angstrom": 0.054, "dopants": {"Y": {"effective_coordination_number": 5.57, "oxygen_bond_angstrom": 2.296, "share_of_its_oxygens_on_Si": 0.28, "share_of_its_oxygens_on_Hf": 0.61}, "Zr": {"effective_coordination_number": 4.39, "oxygen_bond_angstrom": 2.034, "share_of_its_oxygens_on_Si": 0.39, "share_of_its_oxygens_on_Hf": 0.5}}, "Si_O_Si_bridges": 42, "oxygens_on_one_Si": 12, "O_O_bonds": 0}, "structure_from_the_learned_potentials": {"cell_angstrom": [10.5, 10.5, 29.0], "elements": "O Si O O O O O O Si Si O O O Si O O O Si O O Si O O O Si Si O Si Si Si Si O O O O O O Si Si O Si O Si O O O O O Si Si O O O Si O O O Si O O Si O Si O O Si Si O O O O O Hf O O O Hf O O O O O O O O O Hf O Hf O O O O O O O Hf O O O O O Hf O Hf O O O Hf O Hf Hf Hf O O O Hf O Hf Hf O O O Hf Hf O Hf O Hf O O Hf O O O Hf O Hf Hf Hf O Hf O O O Zr Y O Y O Zr O O O Zr O Y O O O O Zr O Y O O", "tags": "1100001100011111010100011011000110001000100101011100010010010101011010002121112222112222121221221112211112122222121211112112212221221111121221111111111111111111111111", "positions_angstrom": [[1.41, 2.125, 12.302], [0.717, 1.278, 9.201], [7.84, 9.416, 5.602], [8.157, 5.403, 7.391], [1.144, 0.239, 5.848], [3.814, 4.537, 5.589], [5.131, 9.934, 10.398], [7.077, 0.842, 9.467], [5.002, 1.686, 6.124], [2.759, 5.348, 6.551], [5.724, 2.92, 5.378], [0.817, 10.169, 12.687], [1.84, 4.108, 14.336], [1.842, 0.594, 11.865], [6.031, 0.878, 12.591], [7.431, 8.776, 10.224], [7.448, 3.324, 8.899], [8.692, 5.06, 11.366], [1.737, 1.59, 7.97], [3.404, 0.266, 12.242], [8.158, 5.497, 5.763], [0.932, 2.723, 5.65], [3.029, 6.828, 5.97], [9.109, 5.008, 9.794], [8.713, 8.227, 11.126], [9.995, 9.21, 8.654], [9.949, 8.519, 10.113], [0.653, 3.35, 11.488], [6.322, 9.556, 6.168], [4.019, 7.942, 6.586], [8.679, 4.283, 8.441], [5.158, 5.646, 9.982], [3.933, 4.279, 12.819], [1.177, 5.092, 6.45], [6.14, 9.698, 7.785], [0.122, 8.522, 5.605], [8.97, 9.002, 12.534], [4.744, 5.787, 8.448], [5.435, 4.437, 5.832], [9.903, 0.354, 8.703], [4.975, 10.256, 12.002], [5.652, 0.36, 5.507], [0.051, 3.935, 6.228], [2.402, 6.565, 13.453], [9.838, 3.474, 7.623], [5.293, 2.7, 10.183], [8.956, 8.503, 7.641], [1.586, 0.41, 10.28], [9.982, 9.788, 13.562], [6.301, 2.186, 8.999], [4.578, 7.365, 8.022], [5.369, 8.294, 5.754], [9.338, 4.465, 5.274], [5.732, 8.32, 14.311], [8.583, 6.984, 5.363], [2.973, 9.179, 6.495], [0.348, 2.662, 10.025], [1.333, 9.26, 6.452], [5.412, 1.902, 7.669], [2.642, 9.792, 16.476], [9.041, 8.372, 6.019], [6.765, 7.72, 18.158], [1.845, 1.586, 6.351], [6.459, 6.919, 14.43], [5.596, 4.886, 7.395], [2.41, 5.026, 13.075], [6.449, 9.842, 9.423], [3.397, 1.702, 5.941], [8.673, 6.67, 11.611], [3.217, 5.222, 8.134], [0.969, 8.95, 8.009], [6.674, 5.241, 5.134], [6.437, 7.758, 23.44], [1.22, 9.536, 20.089], [10.393, 6.019, 23.813], [7.357, 2.567, 15.438], [7.937, 9.408, 18.525], [1.48, 7.874, 18.199], [2.335, 9.515, 23.86], [5.14, 9.507, 23.81], [2.653, 4.26, 22.036], [10.434, 4.271, 21.85], [6.508, 2.483, 19.286], [6.933, 4.678, 17.551], [2.335, 6.01, 23.854], [7.909, 0.761, 22.049], [6.435, 0.758, 23.436], [7.581, 9.512, 23.866], [0.144, 4.222, 19.755], [10.44, 0.762, 21.853], [3.979, 7.814, 18.206], [10.385, 2.522, 23.804], [2.659, 0.76, 22.045], [4.893, 4.255, 15.462], [5.19, 7.752, 21.852], [7.912, 7.765, 22.056], [2.632, 9.484, 18.637], [9.269, 5.218, 15.53], [9.293, 2.497, 20.082], [5.183, 4.257, 21.844], [2.329, 2.514, 23.855], [1.459, 4.188, 18.114], [5.448, 0.753, 19.65], [4.012, 0.723, 18.182], [2.716, 2.543, 18.49], [10.442, 7.776, 21.86], [3.962, 4.274, 18.279], [7.906, 4.266, 22.043], [3.773, 6.009, 22.327], [7.576, 2.512, 23.855], [9.024, 6.015, 22.34], [1.186, 4.264, 23.433], [8.038, 6.078, 18.559], [5.188, 0.754, 21.849], [9.251, 7.783, 18.249], [5.138, 6.003, 23.805], [2.657, 6.044, 18.378], [1.328, 2.516, 19.993], [0.14, 7.774, 19.748], [5.358, 7.706, 19.706], [5.134, 2.51, 23.802], [4.37, 8.461, 15.223], [4.031, 9.508, 20.178], [1.191, 7.765, 23.443], [1.186, 0.764, 23.438], [4.03, 6.054, 20.151], [3.775, 9.511, 22.332], [7.581, 6.008, 23.864], [9.019, 2.515, 22.33], [6.556, 5.894, 19.928], [10.391, 9.523, 23.824], [3.77, 2.511, 22.326], [4.083, 2.463, 20.164], [6.561, 9.535, 20.003], [9.288, 0.472, 17.96], [7.067, 0.971, 14.331], [1.282, 6.004, 19.878], [6.431, 4.259, 23.432], [0.01, 0.797, 19.755], [9.028, 9.515, 22.344], [2.66, 7.763, 22.048], [5.403, 4.203, 19.65], [9.439, 4.515, 18.145], [9.267, 6.031, 20.234], [10.18, 2.573, 16.375], [3.666, 3.013, 14.915], [0.58, 0.642, 16.284], [7.224, 4.53, 11.875], [8.193, 2.64, 17.637], [1.914, 6.03, 16.423], [4.737, 10.244, 16.356], [9.746, 4.002, 12.057], [0.2, 9.166, 14.898], [9.06, 0.526, 14.113], [5.345, 4.257, 11.335], [9.212, 9.554, 20.189], [7.003, 4.954, 15.352], [2.502, 2.35, 16.387], [5.311, 8.87, 12.811], [6.533, 9.635, 15.048], [1.433, 0.752, 18.269], [0.408, 4.436, 16.148], [6.419, 0.125, 17.675], [2.154, 7.832, 15.253], [4.858, 1.24, 15.084], [1.671, 4.613, 11.65]]}, "structure_after_r2SCAN": {"cell_angstrom": [10.5, 10.5, 29.0], "elements": "O Si O O O O O O Si Si O O O Si O O O Si O O Si O O O Si Si O Si Si Si Si O O O O O O Si Si O Si O Si O O O O O Si Si O O O Si O O O Si O O Si O Si O O Si Si O O O O O Hf O O O Hf O O O O O O O O O Hf O Hf O O O O O O O Hf O O O O O Hf O Hf O O O Hf O Hf Hf Hf O O O Hf O Hf Hf O O O Hf Hf O Hf O Hf O O Hf O O O Hf O Hf Hf Hf O Hf O O O Zr Y O Y O Zr O O O Zr O Y O O O O Zr O Y O O", "tags": "1100001100011111010100011011000110001000100101011100010010010101011010002121112222112222121221221112211112122222121211112112212221221111121221111111111111111111111111", "positions_angstrom": [[1.442, 2.172, 12.216], [0.696, 1.275, 9.174], [7.84, 9.416, 5.602], [8.157, 5.403, 7.391], [1.144, 0.239, 5.848], [3.814, 4.537, 5.589], [5.013, 9.991, 10.22], [7.072, 0.844, 9.472], [5.002, 1.686, 6.124], [2.759, 5.348, 6.551], [5.724, 2.92, 5.378], [0.708, 10.249, 12.623], [1.686, 4.214, 13.998], [1.788, 0.613, 11.803], [5.978, 0.869, 12.349], [7.341, 8.742, 10.157], [7.448, 3.324, 8.899], [8.675, 5.042, 11.383], [1.737, 1.59, 7.97], [3.338, 0.28, 12.17], [8.158, 5.497, 5.763], [0.932, 2.723, 5.65], [3.029, 6.828, 5.97], [9.092, 4.99, 9.806], [8.62, 8.194, 11.045], [9.995, 9.21, 8.654], [9.896, 8.492, 10.086], [0.616, 3.364, 11.402], [6.322, 9.556, 6.168], [4.019, 7.942, 6.586], [8.679, 4.283, 8.441], [5.227, 5.683, 9.958], [3.786, 4.339, 12.543], [1.177, 5.092, 6.45], [6.14, 9.698, 7.785], [0.122, 8.522, 5.605], [8.821, 9.04, 12.404], [4.744, 5.787, 8.448], [5.435, 4.437, 5.832], [9.903, 0.354, 8.703], [4.879, 10.268, 11.826], [5.652, 0.36, 5.507], [0.051, 3.935, 6.228], [2.296, 6.681, 13.096], [9.838, 3.474, 7.623], [5.266, 2.73, 10.14], [8.956, 8.503, 7.641], [1.563, 0.397, 10.229], [9.835, 9.786, 13.418], [6.299, 2.188, 8.998], [4.578, 7.365, 8.022], [5.369, 8.294, 5.754], [9.338, 4.465, 5.274], [5.58, 8.283, 14.022], [8.583, 6.984, 5.363], [2.973, 9.179, 6.495], [0.262, 2.627, 9.985], [1.333, 9.26, 6.452], [5.412, 1.902, 7.669], [2.446, 9.879, 16.035], [9.041, 8.372, 6.019], [6.526, 7.809, 17.682], [1.845, 1.586, 6.351], [6.265, 6.864, 14.056], [5.596, 4.886, 7.395], [2.293, 5.138, 12.777], [6.408, 9.858, 9.39], [3.397, 1.702, 5.941], [8.612, 6.658, 11.572], [3.217, 5.222, 8.134], [0.969, 8.95, 8.009], [6.674, 5.241, 5.134], [6.161, 7.831, 22.95], [0.963, 9.603, 19.624], [10.117, 6.092, 23.323], [7.208, 2.591, 15.089], [7.71, 9.483, 18.05], [1.259, 7.94, 17.736], [2.059, 9.589, 23.37], [4.864, 9.58, 23.32], [2.378, 4.333, 21.546], [10.158, 4.344, 21.36], [6.272, 2.566, 18.864], [6.724, 4.722, 17.124], [2.06, 6.083, 23.364], [7.634, 0.834, 21.559], [6.16, 0.832, 22.946], [7.306, 9.585, 23.376], [-0.096, 4.299, 19.282], [10.164, 0.835, 21.363], [3.761, 7.914, 17.716], [10.11, 2.596, 23.314], [2.383, 0.834, 21.555], [4.778, 4.142, 15.028], [4.914, 7.825, 21.362], [7.636, 7.838, 21.566], [2.391, 9.556, 18.194], [9.073, 5.282, 15.013], [9.035, 2.582, 19.554], [4.907, 4.33, 21.354], [2.054, 2.588, 23.365], [1.26, 4.251, 17.691], [5.226, 0.842, 19.204], [3.804, 0.769, 17.743], [2.485, 2.604, 18.052], [10.166, 7.85, 21.37], [3.748, 4.336, 17.793], [7.63, 4.34, 21.553], [3.498, 6.082, 21.837], [7.301, 2.585, 23.365], [8.748, 6.088, 21.85], [0.91, 4.337, 22.943], [7.791, 6.167, 18.088], [4.913, 0.827, 21.359], [9.021, 7.855, 17.759], [4.863, 6.076, 23.315], [2.427, 6.092, 17.95], [1.073, 2.582, 19.541], [-0.108, 7.844, 19.264], [5.117, 7.795, 19.227], [4.859, 2.583, 23.312], [4.203, 8.441, 14.887], [3.78, 9.572, 19.712], [0.916, 7.838, 22.953], [0.91, 0.837, 22.948], [3.774, 6.134, 19.657], [3.499, 9.584, 21.842], [7.306, 6.081, 23.374], [8.743, 2.589, 21.84], [6.3, 5.987, 19.45], [10.116, 9.596, 23.334], [3.494, 2.584, 21.836], [3.836, 2.537, 19.683], [6.316, 9.607, 19.522], [9.084, 0.538, 17.502], [6.924, 0.942, 14.117], [1.027, 6.08, 19.421], [6.156, 4.332, 22.942], [-0.227, 0.864, 19.283], [8.752, 9.588, 21.854], [2.384, 7.836, 21.558], [5.174, 4.286, 19.168], [9.249, 4.646, 17.645], [9.005, 6.106, 19.747], [9.994, 2.666, 15.982], [3.478, 2.975, 14.501], [0.376, 0.741, 15.859], [7.222, 4.506, 11.937], [8.001, 2.71, 17.272], [1.694, 6.074, 16.007], [4.542, 10.236, 15.99], [9.732, 3.976, 12.05], [0.006, 9.095, 14.708], [8.964, 0.545, 13.989], [5.351, 4.282, 11.29], [8.956, 9.621, 19.706], [6.864, 4.919, 14.905], [2.297, 2.364, 15.955], [5.207, 8.842, 12.523], [6.399, 9.567, 14.764], [1.228, 0.824, 17.839], [0.183, 4.527, 15.73], [6.243, 0.249, 17.22], [1.974, 7.901, 14.938], [4.717, 1.221, 14.716], [1.572, 4.668, 11.358]]}, "run_times": ["melt and quench of 2 cells with the learned potential PET-MAD, 64 runs (166 atoms): 2,063 to 6,118 s each on 4 vCPUs (AMD EPYC, Intel Xeon).", "r²SCAN relaxation, 128 runs (166 atoms): 125 to 1,102 s each on 16 vCPUs (AMD EPYC, Intel Xeon).", "HSE06 single point, 4 runs (166 atoms): 423 to 1,475 s each on 16 vCPUs (AMD EPYC, Intel Xeon)."]}